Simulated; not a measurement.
{"formula": "Sr2Ni3RhGe4", "space_group": "P-4m2", "property": "relaxed structure and formation energy", "method": {"name": "r²SCAN", "program": "dft", "known_error": "On magnetic metals in our tests, it missed measured formation enthalpies by 0.08 eV per atom and volumes by 2% on average. Its competing phases and elements may have used any of our builds. Put on one zero, their energies agreed within 0.13 meV per atom in nine of ten, but about one magnetic run in fifty ended in another state."}, "notes": ["A learned potential took the relaxation's first steps, and DFT finished it. No distortion of lower symmetry was looked for, except any that an order of spins or orbitals brings, so the crystal may be unstable against one.", "The hull is built from a list of measured and predicted phases of these elements, in the same method. Most of those were relaxed by a learned potential and then loosely by DFT, which in a few left the potential's cell as it was.", "In our tests the cohesive energies of 22 transition metals missed by 0.4 eV per atom on average, and a compound carries its elements' errors in proportion.", "The states at the Fermi level are averaged over about 0.1 eV.", "A label such as Ni1 counts that element's sites, in the structure's order.", "The formation energy is relative to fcc Sr (ferromagnetic in r²SCAN, unlike the real metal; the moments lower that metal by about 8 meV per Sr atom), ferromagnetic fcc Ni, fcc Rh and diamond Ge.", "Our list of phases has no other structure of this formula, so none was compared."], "caution": "Some of these results are doubtful; see the notes after them.", "structure": {"cell": {"a": 4.169, "c": 10.093}, "sites": [["Sr", "2g", 0, 0.5, 0.2552], ["Ni", "1a", 0, 0, 0], ["Ni", "2g", 0, 0.5, 0.6217], ["Rh", "1b", 0.5, 0.5, 0], ["Ge", "1c", 0.5, 0.5, 0.5], ["Ge", "1d", 0, 0, 0.5], ["Ge", "2g", 0, 0.5, 0.8711]], "relaxed_in": "r²SCAN", "before_relaxation": {"source": "a calculated one from the Alexandria database", "space_group": "P-4m2", "cell": {"a": 4.184, "c": 10.268}, "sites": [["Sr", "2g", 0, 0.5, 0.2562], ["Ni", "1a", 0, 0, 0], ["Ni", "2g", 0, 0.5, 0.6245], ["Rh", "1b", 0.5, 0.5, 0], ["Ge", "1c", 0.5, 0.5, 0.5], ["Ge", "1d", 0, 0, 0.5], ["Ge", "2g", 0, 0.5, 0.8694]]}}, "values": {"formation_energy_eV_per_atom": -0.552, "energy_above_hull_meV_per_atom": 51, "cohesive_energy_eV_per_atom": 4.4, "band_gap_eV": 0.0, "states_at_fermi_level_per_eV_per_atom": 0.49, "unenhanced_sommerfeld_coefficient_mJ_per_K2_per_mol_of_atoms": 1.14, "density_g_per_cm3": 7.05, "volume_Å3_per_atom": 17.55, "magnetic_order": "ferromagnetic", "kind_of_order_is_decided_in_this_method": false, "net_moment_μB_per_formula_unit": 0.42, "dimensions_of_bonding": 3, "is_polar": false, "nearest_neighbours_Å": {"Ni–Ge": 2.42, "Rh–Ge": 2.46, "Sr–Ni": 3.2}, "neighbours": {"Sr": "6 Ni (4 at 3.20 and 2 at 3.31 Å), 8 Ge (4 at 3.21 and 4 at 3.23 Å) and 2 Rh at 3.31 Å [1 more Ge at 3.88 Å]", "Ni1": "4 Ge at 2.46 Å, 4 Rh at 2.95 Å and 4 Sr at 3.31 Å", "Ni2": "5 Ge (4 at 2.42 and 1 at 2.52 Å) and 4 Sr at 3.20 Å", "Rh": "4 Ge at 2.46 Å, 4 Ni at 2.95 Å and 4 Sr at 3.31 Å", "Ge1 and Ge2": "4 Ni at 2.42 Å, 4 Ge at 2.95 Å and 4 Sr at 3.23 Å", "Ge3": "3 Ni (2 at 2.46 and 1 at 2.52 Å), 2 Rh at 2.46 Å and 4 Sr at 3.21 Å"}, "shortest_distances_of_other_pairs_Å": {"Ni–Ni": 3.84}, "lowest_mixture_of_other_formulas": [{"formula": "SrNi2Ge2", "space_group": "I4/mmm", "share_of_atoms": 0.75, "formation_energy_eV_per_atom": -0.521, "structure_is_from": "the Materials Project"}, {"formula": "SrRh2Ge2", "space_group": "I4/mmm", "share_of_atoms": 0.25, "formation_energy_eV_per_atom": -0.85, "structure_is_from": "the Materials Project"}], "energy_above_that_mixture_meV_per_atom": 51}, "notes_on_the_results": {"notes": ["The magnetic order is undecided, since the lowest states are too close to rank with confidence. DFT often gives a metal weak moments that the real one lacks, so this one's may not be real."]}, "run_times": {"relaxation_and_ground_state": ["The learned potential PET-OMat, first guess at the structure, which DFT may not use (10 atoms): 10 s on 4 vCPUs (AMD EPYC).", "r²SCAN single point, 8 runs: from 13 s (10 atoms, 196 k-points, light settings) to 63 s (20 atoms, 98 k-points, spin-polarised, light settings) on 4 vCPUs (AMD EPYC), summing to 4.2 min.", "r²SCAN single point, 6 runs (spin-polarised): from 19 s (20 atoms, 100 k-points, light settings) to 47 s (20 atoms, 288 k-points) on 16 vCPUs (AMD EPYC), summing to 3.1 min.", "r²SCAN relaxation, 4 runs (spin-polarised): from 19 s (10 atoms, 256 k-points, 6 steps) to 1.7 min (20 atoms, 288 k-points, 5 steps) on 16 vCPUs (AMD EPYC), summing to 3.2 min.", "r²SCAN single point with band energies (10 atoms, 576 k-points, bands at 126 k-points, spin-polarised): 35 s on 16 vCPUs (AMD EPYC).", "Together these used 2.1 vCPU-hours."]}}